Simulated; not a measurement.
{"formula": "Sc8NSe3S3", "space_group": "R-3m", "property": "orbital make-up of the electronic states", "method": {"name": "r²SCAN, with Löwdin's projections of the states", "program": "our DFT code", "known_error": "In our tests on 61 crystals, our DFT code and VASP agreed within 0.05 eV on a centre and 1 point on a share nine times in ten, but another choice of orbitals often changes a share by 10 to 60% of itself, and typically moves a centre by 0.1 eV, or by 0.3 for an early metal's d and 0.7 for a metal's p."}, "notes": ["Our DFT code projects the states on free atoms' orbitals, made orthogonal by Löwdin's method, and our own script averages over energy, so counts and shares are approximate.", "A shell's centre is the mean energy of the middle 80% of its filled states, over all its element's atoms, and its marks are the means around their 10% and 90% points. Its count includes its share of the bonds, so a formally empty shell has one too.", "What a shell has below the lowest energy that is counted, as in the 2s bands of N, O and F, is left out, so its count can be short.", "Energies are from the Fermi level, and states are counted down to −12 eV. A shell may have gaps between its marks, so its centre is a mean and needn't be a level. Weight in a distant band can pull a mark far out, and the centre too.", "Densities of states are of both spins, and are converged to about 5%, except beside narrow peaks and in dips. Those at the Fermi level are averaged over about 0.1 eV, so beside a steep edge they take in its tail.", "The rest of the states lies in shells that aren't named, such as most elements' outer s, or in no orbital, as between the atoms. Most metals' empty p shells aren't projected on, so their neighbours' counts and shares take in part of that weight.", "The d shell of Sc is wide enough to take in part of the neighbours' states, so its weight in the filled states and at the Fermi level can be too high.", "These states are calculated without spin–orbit coupling, which would split Se 4p."], "structure": {"cell": {"a": 7.339, "c": 18.493}, "sites": [["Sc", "6c", 0, 0, 0.2604], ["Sc", "18h", 0.1485, 0.8515, 0.0682], ["N", "3a", 0, 0, 0], ["Se", "9d", 0.5, 0, 0.5], ["S", "9e", 0.5, 0, 0]], "relaxed_in": "r²SCAN", "starting_structure": "a calculated one from the Alexandria database"}, "values": {"filled_shells": {"Sc 3d": {"electrons_per_atom": 1.8, "centre_eV": -2.7, "lower_mark_eV": -6.1, "upper_mark_eV": -0.2}, "N 2p": {"electrons_per_atom": 4.2, "centre_eV": -4.48, "lower_mark_eV": -5.4, "upper_mark_eV": -4.2}, "Se 4p": {"electrons_per_atom": 4.7, "centre_eV": -4.85, "lower_mark_eV": -6.4, "upper_mark_eV": -3.6}, "S 3p": {"electrons_per_atom": 4.7, "centre_eV": -5.69, "lower_mark_eV": -6.8, "upper_mark_eV": -4.5}}, "states_at_the_fermi_level_per_eV_per_atom": 0.4, "mean_states_per_eV_per_atom_in_ranges_from_the_fermi_level": {"−1.5 to 0 eV": 0.39, "−0.3 to 0 eV": 0.5, "0 to 0.3 eV": 0.23, "0 to 1.5 eV": 0.7}, "shares_at_the_fermi_level_percent": {"Sc 3d": 85, "Se 4p": 2, "S 3p": 2, "the rest": 11}, "states_at_the_fermi_level_per_eV_per_atom_of_its_element": {"Sc 3d": 0.64, "N 2p": 0.014, "Se 4p": 0.044, "S 3p": 0.042}}, "ground_state": {"method": "r²SCAN", "program": "our DFT code", "energy_above_hull_meV_per_atom": 95, "magnetic_order": "none"}, "notes_on_the_results": {"notes": ["Within 1.5 eV of the Fermi level the density of states, per eV and atom and averaged over about 0.1 eV, is highest (1.28) at the upper end of that range. Within 1.5 eV of the Fermi level it is lowest (0.072) at the lower end of that range."]}, "run_times": {"this_property": ["Our DFT code, r²SCAN single point with density of states (15 atoms, 6×6×6 k-mesh, 11×11×11 k-mesh for the density of states): 21 s on 16 vCPUs (AMD EPYC)."]}}